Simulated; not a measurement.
{"formula": "KSbO2", "space_group": "C2/c", "property": "large polarons", "method": {"name": "r²SCAN, by Fröhlich's model and Feynman's solution of it, from the band masses, the Born charges and the vibrations at Γ", "program": "dft", "known_error": "In our tests on six simple semiconductors and halides, the electrons' coupling lay within 20% of the value that follows from measurements in five (listed by Devreese, arXiv:cond-mat/0004497) and was half of it in CuCl (whose measured phonon we took from memory), and holes, edges of d or f bands and compounds of Pb, Bi or Po weren't tested."}, "notes": ["Spin–orbit coupling is left out. Where an edge is made of the levels of Sb, other than s levels, it can change that carrier's mass severalfold, and the other values change with the mass.", "Masses are in electron masses, at the polar phonons' energy from each band edge, and α is the Fröhlich coupling. The model leaves out short-range forces, which can trap a carrier whatever its α.", "Here k is in the reciprocal vectors of the cell that is given.", "The remaining notes are on the crystal's structure and ground state.", "The gap in r²SCAN is typically 20 to 30% too narrow, by our tests."], "caution": "Some of these results are doubtful; see the notes after them.", "structure": {"cell": {"a": 7.879, "b": 8.325, "c": 5.598, "beta": 124.81}, "sites": [["K", "4e", 0, 0.1345, 0.25], ["Sb", "4e", 0, 0.5978, 0.25], ["O", "8f", 0.1811, 0.4488, 0.219]], "relaxed_in": "r²SCAN", "starting_structure": "a calculated one from the Materials Project"}, "values": {"electron_frohlich_coupling": 2.51, "electron_polaron_binding_meV": 121, "electron_polaron_mass_m_e": 1.1, "hole_frohlich_coupling": 5.65, "hole_polaron_binding_meV": null, "hole_polaron_mass_m_e": null, "mean_longitudinal_polar_phonon_meV": 46}, "ground_state": {"method": "r²SCAN", "program": "dft", "energy_above_hull_meV_per_atom": 0, "magnetic_order": "none"}, "notes_on_the_results": {"notes": ["ε∞ is 3.54 and ε₀ is 10.0, and 1/ε∞ − 1/ε₀, as a mean over directions, is 0.175. The longitudinal polar modes that screen most lie between 18 and 80 meV. One mean stands for them only roughly.", "Electrons, at the zone-boundary point k = (0, 1, 0): the conductivity mass is 0.64, and α uses ⟨√m⟩² = 0.65. Summed over the polar modes, α is 2.51, and with a mean phonon of 47 meV the length √(ħ/2mω) is 11.2 Å. The polaron is bound by 121 meV, and its mass is 1.1.", "Holes, at a point near k = (0, 0.89, 0): the conductivity mass is 2.0, and α uses ⟨√m⟩² = 3.2. Summed over the polar modes, α is 5.65, and with a mean phonon of 43 meV the length √(ħ/2mω) is 5.3 Å. The polaron is bound by 271 meV, and its mass is 99. With the band's anisotropy, the coupling is taken to add to the polaron's mass as α = 8.61 would in a round band. By direction and band, the masses run from about 0.74 to 10 or more, so one mass stands for them only roughly. The polaron's binding and mass count as no value, since so strongly coupled a carrier may well trap itself and hop, which a large polaron's model doesn't describe.", "The remaining notes are on the crystal's structure and ground state.", "Learned potentials relaxed some other structures of this formula and put them higher, and DFT didn't calculate them, so one may still be lower."]}, "run_times": {"this_property": ["r²SCAN DFPT Γ-point phonons, permittivity and Born charges with their ground state (8 atoms, 100 k-points, further k-points of its own for the field's response): 21 s on 16 vCPUs (AMD EPYC).", "r²SCAN single point with band energies, 2 runs (8 atoms, 60 k-points): 8 s (bands at 1 k-point) and 9 s (bands at 105 k-points) on 4 vCPUs (AMD EPYC).", "r²SCAN single point with band energies (8 atoms, 60 k-points, bands at 197 k-points): 9 s on 16 vCPUs (AMD EPYC).", "Together these used 9.1 vCPU-minutes."]}}